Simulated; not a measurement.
{"material": "amorphous Al₇₈Si₂₂ oxynitride with 20% N", "family": "silicate glasses and oxynitrides", "design": {"base": "Al", "second": "Si", "second_percent": 22, "third": null, "third_percent": 0, "fourth": null, "fourth_percent": 0, "nitrogen": 20}, "nominal_atomic_percent": {"Al": 31.66, "N": 11.88, "O": 47.53, "Si": 8.93}, "method": "One cell of this glass, which learned potentials quenched from the melt and DFT then relaxed. One cell's values scatter about the glass's. Springs kept the hot anions from pairing. So fast a quench leaves more disorder than a real glass has, and the composition may really crystallise or unmix. VASP then calculated the cells in r²SCAN+rVV10 at one k-point, without spin. A cell counts as relaxed if no force is over 0.15 eV/Å. A learned potential proposes how the ions follow a strain or a field, and directions in which it slides are pinned. That can leave one cell's modulus a fifth too high. The moduli are Voigt's averages, an upper bound. Neighbours are counted within 1.32 times the cation's usual distance to its three nearest anions, and their means are over the cations. The mean bond length averages each kind of bond's median. The formation energy is from the elements' crystals and molecules, whose runs had their own cutoff and k-meshes, with no correction. The electrons' responses are plain r²SCAN's. The spectrum is of independent electrons on a finer mesh, with the empty bands raised by HSE06's shift. Tauc's line is fitted where α is 30,000 to 200,000 per cm, and no gap is given where it ends well below the cells' lowest transitions. The index is at 633 nm, from ε∞ in a finite field, with that spectrum's dispersion.", "check_against_measurements": {"summary": "Against measurements on dense films and bulk glasses of oxides and oxynitrides, this method's mean error, and its root-mean-square error in a change, were: density 1% low and 5% (45 cases); Young's modulus 18% low and 21% (29 cases); index 1% high and 3% (34 cases); dielectric constant κ 3% low and 37% (76 cases); Tauc gap 13% low and 23% (31 cases, and 1 with no value). Over amorphous materials of all sorts, they were 1% high and 2% for 50 bond lengths, and 1% high and 13% for 53 coordination numbers. No formation energy or thermal conductivity was compared.", "properties": {"density": {"bar": "met", "least_change_taken_as_resolved": "12%"}, "Young's modulus": {"bar": "missed, with an error in a change of 21% (23% among films), against a bar of 11% and 64% for predicting no change", "least_change_taken_as_resolved": "26%"}, "refractive index": {"bar": "missed, with an error in a change of 4.1% among films, against a bar of 3.5% and 19% for predicting no change", "least_change_taken_as_resolved": "7%"}, "dielectric constant κ": {"bar": "missed, with an error in a change of 37% (45% among films), against a bar of 15% and 90% for predicting no change", "least_change_taken_as_resolved": "57%"}, "Tauc gap": {"bar": "missed, with an error in a change of 23%, against a bar of 9% and 39% for predicting no change", "least_change_taken_as_resolved": "26%"}, "mean bond length": {"bar": "missed, with an error in a change of 2.7% among films, against a bar of 2% and 22% for predicting no change", "least_change_taken_as_resolved": "4%"}, "mean coordination number": {"bar": "missed, with an error in a change of 13% (15% among films), against a bar of 10% and 69% for predicting no change", "least_change_taken_as_resolved": "17%"}}}, "atoms_in_the_cell": {"Al": 32, "N": 12, "O": 48, "Si": 9}, "density_g_per_cm3": 3.031, "youngs_modulus_gpa": 166.218, "mean_coordination": 4.439, "mean_bond_length_angstrom": 1.813, "formation_energy_ev_per_atom": -2.719, "bulk_modulus_gpa": 124.693, "shear_modulus_gpa": 65.039, "failures": [], "structure_from_the_learned_potential": {"cubic_cell_side_angstrom": 10.408, "positions_angstrom": {"Al": [[9.166, 3.025, 5.052], [0.226, 4.492, 1.68], [1.086, 6.807, 9.869], [1.039, 0.606, 6.08], [9.384, 2.642, 9.838], [6.723, 1.884, 10.139], [4.182, 8.351, 3.361], [5.562, 5.036, 9.568], [5.4, 9.767, 8.29], [7.02, 7.34, 8.111], [6.737, 2.09, 4.493], [8.464, 5.611, 0.028], [4.257, 2.673, 0.677], [5.501, 5.527, 2.226], [9.944, 6.902, 3.84], [1.505, 1.871, 9.08], [7.863, 9.482, 3.232], [1.865, 8.332, 5.519], [1.195, 1.57, 1.575], [2.984, 3.736, 2.693], [2.783, 0.275, 3.558], [9.26, 8.93, 6.187], [3.695, 2.202, 7.869], [6.306, 9.541, 5.525], [10.407, 9.729, 3.413], [3.035, 5.485, 7.393], [4.441, 7.399, 9.695], [9.539, 8.363, 9.352], [1.929, 3.01, 5.715], [8.87, 2.018, 2.291], [4.94, 7.112, 5.927], [2.728, 6.016, 4.417]], "N": [[2.879, 4.129, 4.437], [9.769, 6.854, 10.356], [6.325, 0.415, 3.926], [3.839, 6.606, 2.891], [0.354, 9.467, 5.167], [6.7, 9.409, 1.753], [6.148, 8.232, 9.5], [3.718, 3.758, 6.943], [3.014, 6.894, 6.097], [4.755, 6.002, 0.558], [1.985, 4.918, 1.624], [8.02, 3.098, 3.477]], "O": [[0.375, 1.73, 0.058], [1.61, 5.533, 8.69], [7.37, 4.935, 1.341], [1.314, 0.093, 2.516], [4.513, 0.746, 7.756], [5.304, 2.868, 4.873], [5.417, 8.244, 4.571], [8.591, 9.507, 10.219], [4.472, 6.022, 8.431], [2.043, 9.588, 6.92], [3.693, 8.76, 8.828], [7.935, 9.141, 5.023], [5.691, 8.408, 6.968], [1.239, 6.922, 4.116], [6.863, 0.095, 7.06], [9.595, 4.228, 0.251], [2.844, 2.123, 1.899], [2.436, 1.324, 4.889], [8.645, 8.192, 7.806], [5.608, 3.269, 9.878], [4.144, 9.999, 2.491], [9.077, 0.433, 2.98], [6.749, 5.69, 3.509], [8.858, 4.661, 5.376], [9.477, 5.452, 7.742], [2.883, 9.074, 4.284], [1.949, 0.211, 9.412], [2.582, 7.259, 0.304], [5.024, 5.483, 5.33], [0.119, 2.786, 2.354], [9.431, 7.087, 5.562], [6.285, 0.246, 9.709], [9.524, 0.275, 7.111], [4.62, 3.913, 2.041], [9.488, 5.391, 2.858], [8.185, 2.066, 0.693], [7.162, 5.731, 9.234], [9.368, 8.332, 2.97], [3.118, 2.586, 9.6], [0.178, 3.183, 8.541], [1.918, 1.822, 7.302], [8.058, 2.028, 8.645], [0.247, 2.256, 5.403], [1.24, 4.532, 6.486], [7.152, 6.3, 6.685], [0.938, 8.322, 8.875], [5.52, 1.513, 1.321], [7.924, 2.071, 5.918]], "Si": [[3.173, 6.132, 1.354], [5.67, 0.225, 2.346], [0.453, 4.637, 7.867], [8.119, 1.098, 7.262], [7.008, 9.338, 0.072], [8.657, 5.879, 6.368], [4.383, 4.03, 5.413], [2.21, 9.363, 8.512], [7.896, 4.753, 2.912]]}}, "structure_relaxed_by_dft": {"cubic_cell_side_angstrom": 10.398, "positions_angstrom": {"Al": [[9.159, 3.027, 5.05], [0.229, 4.49, 1.675], [1.086, 6.806, 9.863], [1.028, 0.604, 6.08], [9.37, 2.64, 9.831], [6.712, 1.889, 10.147], [4.177, 8.342, 3.361], [5.558, 5.035, 9.549], [5.403, 9.755, 8.287], [7.015, 7.337, 8.106], [6.732, 2.087, 4.492], [8.462, 5.615, 0.029], [4.249, 2.67, 0.673], [5.508, 5.511, 2.213], [9.934, 6.888, 3.837], [1.497, 1.863, 9.07], [7.845, 9.47, 3.244], [1.858, 8.327, 5.516], [1.195, 1.551, 1.561], [2.97, 3.723, 2.689], [2.775, 0.268, 3.551], [9.253, 8.925, 6.182], [3.693, 2.188, 7.861], [6.292, 9.54, 5.53], [10.39, 9.708, 3.402], [3.033, 5.478, 7.377], [4.434, 7.39, 9.691], [9.538, 8.369, 9.345], [1.939, 2.995, 5.712], [8.869, 2.01, 2.293], [4.943, 7.106, 5.931], [2.727, 6.014, 4.412]], "N": [[2.87, 4.128, 4.434], [9.763, 6.866, 10.362], [6.318, 0.41, 3.93], [3.839, 6.599, 2.891], [0.349, 9.462, 5.157], [6.697, 9.407, 1.751], [6.142, 8.234, 9.493], [3.722, 3.742, 6.932], [3.013, 6.895, 6.094], [4.759, 5.997, 0.556], [1.986, 4.914, 1.613], [8.009, 3.093, 3.477]], "O": [[0.36, 1.705, 0.051], [1.607, 5.532, 8.681], [7.364, 4.942, 1.343], [1.307, 0.078, 2.506], [4.497, 0.724, 7.723], [5.298, 2.874, 4.836], [5.405, 8.248, 4.579], [8.586, 9.529, 10.192], [4.47, 6.014, 8.417], [2.039, 9.584, 6.911], [3.696, 8.744, 8.81], [7.922, 9.137, 5.033], [5.696, 8.396, 6.971], [1.236, 6.908, 4.112], [6.861, 0.091, 7.067], [9.587, 4.228, 0.25], [2.84, 2.111, 1.891], [2.438, 1.322, 4.884], [8.644, 8.186, 7.798], [5.602, 3.27, 9.861], [4.14, 9.986, 2.489], [9.061, 0.43, 2.991], [6.746, 5.695, 3.508], [8.849, 4.663, 5.361], [9.466, 5.442, 7.726], [2.871, 9.06, 4.275], [1.963, 0.21, 9.415], [2.59, 7.25, 0.296], [5.016, 5.481, 5.327], [0.126, 2.779, 2.34], [9.42, 7.087, 5.556], [6.271, 0.26, 9.7], [9.527, 0.28, 7.113], [4.603, 3.911, 2.034], [9.486, 5.381, 2.859], [8.177, 2.069, 0.701], [7.159, 5.737, 9.227], [9.342, 8.317, 2.975], [3.114, 2.58, 9.591], [0.185, 3.178, 8.542], [1.913, 1.816, 7.296], [8.053, 2.034, 8.64], [0.248, 2.257, 5.399], [1.252, 4.518, 6.484], [7.134, 6.293, 6.679], [0.944, 8.316, 8.864], [5.518, 1.517, 1.322], [7.918, 2.069, 5.914]], "Si": [[3.179, 6.123, 1.354], [5.665, 0.228, 2.35], [0.453, 4.631, 7.859], [8.116, 1.099, 7.26], [7.001, 9.341, 0.07], [8.642, 5.88, 6.359], [4.378, 4.025, 5.402], [2.217, 9.356, 8.502], [7.893, 4.746, 2.919]]}}, "run_times": ["melt and quench on the learned potential PET-MAD-S 1.6 (with VASP's single points, to correct its pressure), 6 runs (101 atoms): 2,964 to 5,857 s each on 4 vCPUs (AMD EPYC, Intel Xeon).", "r²SCAN+rVV10 relaxation in VASP, 6 runs (101 atoms): 212 to 661 s each on 16 vCPUs (AMD EPYC, Intel Xeon).", "r²SCAN response to a field in VASP, 4 runs (101 atoms): 616 to 1,131 s each on 16 vCPUs (AMD EPYC).", "r²SCAN+rVV10 force constants in VASP, 4 runs (101 atoms): 408 to 669 s each on 16 vCPUs (AMD EPYC).", "r²SCAN+rVV10 elastic constants in VASP, 6 runs (101 atoms): 649 to 1,025 s each on 16 vCPUs (AMD EPYC, Intel Xeon).", "HSE06 levels in VASP, 4 runs (101 atoms): 93 to 116 s each on 16 vCPUs (AMD EPYC).", "r²SCAN optical spectrum in VASP, 4 runs (101 atoms): 269 to 437 s each on 16 vCPUs (AMD EPYC, Intel Xeon)."]}